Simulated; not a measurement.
{"material": "amorphous Sn₆₅Hf₂₈Zn₇ oxide", "family": "amorphous oxide semiconductors", "design": {"base": "Sn", "second": "Zn", "second_percent": 7, "third": "Hf", "third_percent": 28, "fourth": null, "fourth_percent": 0}, "nominal_atomic_percent": {"Hf": 9.56, "O": 65.87, "Sn": 22.18, "Zn": 2.39}, "method": "The learned potential PET-MAD-S 1.6 cooled 6 melts of about 100 atoms (starting temperature 3700 to 4300 K) at 81 to 280 K/ps, with its pressure corrected to DFT's, to 45% of their starting temperature, and then to 300 K in a few ps. r²SCAN+rVV10 then relaxed each glass's atoms and volume at 0 K. Springs kept the hot anions from pairing. So fast a quench leaves more disorder than a real glass has, and the composition may really crystallise or unmix. VASP then calculated the cells in r²SCAN+rVV10 at one k-point, without spin. A cell counts as relaxed if no force is over 0.15 eV/Å. A learned potential proposes how the ions follow a strain or a field, and directions in which it slides are pinned. That can leave one cell's modulus a fifth too high. The moduli are Voigt's averages, an upper bound. Neighbours are counted within 1.32 times the cation's usual distance to its three nearest anions, and their means are over the cations. The mean bond length averages each kind of bond's median. The formation energy is from the elements' crystals and molecules, whose runs had their own cutoff and k-meshes, with no correction. The electrons' responses are plain r²SCAN's. ε∞ is from our DFT code, by perturbation theory on a 3×3×3 mesh, with the cells as VASP had relaxed them. The ions' part of κ is VASP's, with Born charges from a finite field at one k-point. The spectrum is VASP's, of independent electrons on a 3×3×3 mesh, with the empty bands raised by HSE06's shift. Tauc's line is fitted where α is 30,000 to 200,000 per cm, and no gap is given where it ends well below the cells' lowest transitions. The index is at 633 nm, from our DFT code's ε∞, with that spectrum's dispersion.", "check_against_measurements": {"summary": "Against measurements on dense films and bulk glasses of oxides and oxynitrides, this method's mean error, and its root-mean-square error in a change, were: density 1% low and 5% (45 cases); Young's modulus 18% low and 21% (29 cases); index 1% high and 3% (34 cases); dielectric constant κ 3% low and 37% (76 cases); Tauc gap 13% low and 23% (31 cases, and 1 with no value). Over amorphous materials of all sorts, they were 1% high and 2% for 50 bond lengths, and 1% high and 13% for 53 coordination numbers. No formation energy or thermal conductivity was compared. Those cases had ε∞ from VASP's finite field at one k-point, so the index and κ with our DFT code's ε∞ haven't been compared with measurements.", "properties": {"density": {"bar": "met", "least_change_taken_as_resolved": "12%"}, "Young's modulus": {"bar": "missed, with an error in a change of 21% (23% among films), against a bar of 11% and 64% for predicting no change", "least_change_taken_as_resolved": "26%"}, "refractive index": {"bar": "missed, with an error in a change of 4.1% among films, against a bar of 3.5% and 19% for predicting no change", "least_change_taken_as_resolved": "7%"}, "dielectric constant κ": {"bar": "missed, with an error in a change of 37% (45% among films), against a bar of 15% and 90% for predicting no change", "least_change_taken_as_resolved": "57%"}, "mean bond length": {"bar": "missed, with an error in a change of 2.7% among films, against a bar of 2% and 22% for predicting no change", "least_change_taken_as_resolved": "4%"}, "mean coordination number": {"bar": "missed, with an error in a change of 13% (15% among films), against a bar of 10% and 69% for predicting no change", "least_change_taken_as_resolved": "17%"}}}, "density_g_per_cm3": {"mean": 7.323, "standard_error": 0.081, "cells": 6}, "youngs_modulus_gpa": {"mean": 137.329, "standard_error": 5.022, "cells": 6}, "refractive_index": {"mean": 2.095, "standard_error": 0.016, "cells": 4}, "static_dielectric_constant": {"mean": 16.109, "standard_error": 0.815, "cells": 4}, "tauc_gap_ev": {"mean": 3.116, "standard_error": 0.121, "cells": 4}, "mean_coordination": {"mean": 5.966, "standard_error": 0.045, "cells": 6}, "mean_bond_length_angstrom": {"mean": 2.078, "standard_error": 0.005, "cells": 6}, "formation_energy_ev_per_atom": {"mean": -2.3, "standard_error": 0.014, "cells": 6}, "reuss_lower_bound_on_youngs_modulus_gpa": 126.869, "neighbours": {"Hf": {"O": {"number": 6.483, "median_distance_angstrom": 2.109}}, "O": {"Hf": {"number": 0.949, "median_distance_angstrom": 2.109}, "Sn": {"number": 1.972, "median_distance_angstrom": 2.068}, "Zn": {"number": 0.167, "median_distance_angstrom": 2.027}}, "Sn": {"O": {"number": 5.872, "median_distance_angstrom": 2.068}}, "Zn": {"O": {"number": 4.714, "median_distance_angstrom": 2.027}}}, "spectrum": {"note": "Near and below the gap it includes the defect states that so fast a quench leaves.", "photon_energy_ev": [2.1, 2.6, 3.1, 3.6, 4.1, 4.6, 5.1, 5.6, 6.1], "epsilon_2": [0.0, 0.0, 0.014, 0.144, 0.434, 0.724, 1.069, 1.464, 1.782]}, "notes_on_the_results": {"remarks": ["1 of the 6 melts showed Bragg peaks at first, and ended amorphous only when cooled again, faster.", "HSE06's highest filled and lowest empty levels at Γ, which may be a defect's, lie 3.00, 2.82, 3.13, 3.03 eV apart in the cells. It puts the six levels on each side of the gap 1.13 eV further apart, on average, than r²SCAN does.", "Tauc's line is fitted to the cells' mean r²SCAN spectrum of independent electrons, raised by that much, where α is 30,000 to 200,000 cm⁻¹. α first reaches 10,000 cm⁻¹ at 3.60 eV and 100,000 cm⁻¹ at 4.95 eV.", "The cells' own indices are 2.117, 2.124, 2.083, 2.055, and those cells' mean density is 7.269 g/cm³."]}, "run_times": ["r²SCAN response to a field in our DFT code, 4 runs (99 to 100 atoms): 32 to 38 s each on one H100."]}